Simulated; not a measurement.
{"step": "Ti(CH3)(NH3)Cp2* → Ti(NH3)Cp2* + CH3*", "abbreviations": {"Cp": "cyclopentadienyl, C5H5"}, "face": "TiN(100)", "about": "Part of a network of reactions for the thermal atomic layer deposition of TiN on itself. The slab was cut from the crystal at rev-vdW-DF2's lattice (a = 4.230 Å), and is 6.4 Å thick, with its lowest 50% of atoms held and N and Ti outermost. In rev-vdW-DF2 it had the lowest surface energy of 6 endings with the film's own formula, of 6 low-index faces that aren't polar, each in its smallest cell. In rev-vdW-DF2's tests of this slab with Cl, CO and an adatom, a finer k-mesh than the energies' moved an energy of adsorption by up to 0.03 eV (1.4%), a wider cell (where the site was the same) by 0.010 eV (0.5%), and more held layers by 0.12 eV (6.2%), where the percentages are of those energies' mean size. Its low work function can bring the program's warning of density in the vacuum, but 7.5 Å more vacuum moved the energies of NH₃, NH₂ and Br by under 0.001 eV (0.1% of their binding). Vibrations are taken on a rigid slab, so by the reduced mass the stretch of a bond to one of its N, other than H's, can be a quarter or more too low.", "method": "Plane-wave PAW DFT in our DFT code. rev-vdW-DF2 made the structures and vibrations, from starts that learned potentials proposed, and r²SCAN+rVV10, optB88-vdW and RPBE are single points on those structures. optB88-vdW is close kin to rev-vdW-DF2, so their agreement shows little, and RPBE has no dispersion, so it binds large fragments too weakly. A star marks what is adsorbed. Each fragment is alone in its cell on a clean face, where a film that grows is crowded and rough. Energies are electronic, with no zero-point energy unless they say so. The slab is Ti60N60, with its lowest 60 atoms held, in a cell of 1.34 nm² by 27.5 Å, with a dipole correction. Its k-mesh is 2×2 shifted for structures and 2×2 shifted for energies, which are extrapolated from a Gaussian smearing of 0.2 eV. Each energy had a search for lower electronic states. rev-vdW-DF2's also tested for a magnet, and the other methods have spin only where it found one. Wavenumbers are with the slab held still, so by the reduced mass the stretch of a bond to one of its atoms is too low, by up to about half where that atom is much the lighter. Reactants and products are each at their lowest found, and apart, from runs that aren't among those timed here. Atoms count as bonded within 1.22 times the sum of their covalent radii plus 0.1 Å, and hollows of different stacking aren't told apart.", "search": "The learned potential PET-MAD began 18 scans and 40 guesses with the bonds half made, and refined the lowest, which it also tried at 24 other places. Another learned potential climbed from 32 copies of the lowest tops. DFT tried 4 of the lowest paths, and a lower one may exist. Moves between sites and conformers are taken to be faster than the step. One calculator jumped between all these structures, which is the likely cause of any warning on its trajectory's energy.", "known_errors": ["Against 15 barriers of small molecules on Ru, Rh, Ir and NiAl, derived from measurements (three are those of functionals that match molecular beams, one of them RPBE), the mean absolute error was 0.41 eV (46% of the mean size) in rev-vdW-DF2, 0.50 (55%) in r²SCAN+rVV10, 0.35 (39%) in optB88-vdW and 0.16 (18%) in RPBE. On average rev-vdW-DF2 put the 7 from the gas 0.56 eV (77%) too low, the 5 splittings on the surface 0.29 eV (31%) too low and the 3 recombinations 0.28 eV (22%) too high. In rev-vdW-DF2, 29 differences between them of over 0.2 eV (0.87 on average) were 58% off, and 86% had the right sign. So rev-vdW-DF2 missed our pass mark (0.2 eV and 25%, with differences under 50% off and 85% right in sign). RPBE met it. Trends between faces are barely tested. No measured case had a halogen, a precursor or a large ligand, or was on Mo or a silicide.", "In all 26 whole reactions that were checked against tabulated enthalpies (of metal halides, carbonyls and RuO₄), all four methods put the way from the gaseous precursor to the film too far uphill, by a mean 1.6 to 1.9 eV a molecule (47% to 57% of the mean size). Their spread doesn't show this error, and how it's shared among the steps is unknown.", "A random 162 steps were searched again on PET-MAD alone, about three times as hard and from another seed. In rev-vdW-DF2 its top was over 0.1 eV lower (about 14% of a typical barrier) in 24, and that much higher in 11. Only 10 of the lower ones were converged saddles that lead to the products, and those were at most 0.5 eV lower.", "As a test of the program alone, VASP made r²SCAN+rVV10 single points on the same structures for 1099 steps of smaller fragments without spin. Its barriers differed from our DFT code's by a mean 0.004 eV (0.6% of their mean size), and by at most 0.03."], "outcome": "On the lowest proposed path DFT couldn't converge this step's saddle, so the barrier is only an estimate, which may be too high or too low. The top is no stationary point: DFT relaxed it with its reacting coordinates held where PET-MAD's path was highest, and with springs on any other bond within the adsorbate that was about to part. ", "reaction_energy_eV": {"rev-vdW-DF2": -0.06, "r²SCAN+rVV10": -0.17, "optB88-vdW": -0.12, "RPBE": 1.03, "range": "1.20 eV, 348% of their mean size (0.11 eV without RPBE)", "signs": "differ, but only by RPBE's"}, "in_rev-vdW-DF2": {"apart": {"Ti(CH3)(NH3)Cp2*": "no bond to the slab", "Ti(NH3)Cp2*": "Ti to 1 N and 4 Ti; C to 1 Ti (×2); H to 1 Ti", "CH3*": "C to 1 Ti"}, "at_the_top": {"bonds_to_the_slab_Å": {"C2–Ti(s)": [2.23]}, "own_bonds_Å": {"Ti1–C6": 2.35, "Ti1–C8": 2.32, "C6–C8": 1.43, "Ti1–C10": 2.35, "C8–C10": 1.42, "Ti1–C12": 2.38, "C10–C12": 1.43, "Ti1–C14": 2.4, "C6–C14": 1.42, "C12–C14": 1.42, "Ti1–C16": 2.37, "Ti1–C18": 2.37, "C16–C18": 1.42, "Ti1–C20": 2.36, "C18–C20": 1.42, "Ti1–C22": 2.36, "C20–C22": 1.42, "Ti1–C24": 2.35, "C16–C24": 1.42, "C22–C24": 1.43, "Ti1–N26": 2.27}, "bader_charge_e": -0.24, "bader_charges_e": {"Ti1": 1.48, "C2": -0.38, "C6": -0.16, "C8": -0.15, "C10": -0.17, "C12": -0.14, "C14": -0.14, "C16": -0.15, "C18": -0.14, "C20": -0.14, "C22": -0.16, "C24": -0.16, "N26": -1.07}, "work_function_eV": {"clean": 3.18, "with_it": 2.15}, "d_band_centre_of_the_bonded_atoms_when_clean_eV": 0.79, "moment_of_the_cell_μB": 1.46, "largest_move_of_a_slab_atom_Å": 0.2, "wavenumbers_cm-1": "3 28 48 50 56 58 66 80 128 138 160 169 190 199 245 252 272 283 296 339 381 389 403 536 557 586 591 593 595 625 644 740 742 757 780 781 797 824 825 828 830 847 862 867 881 947 999 1001 1006 1008 1049 1052 1058 1065 1115 1118 1146 1249 1252 1340 1352 1352 1357 1362 1373 1418 1420 1424 1426 1584 1609 2758 2927 2981 3087 3101 3103 3115 3117 3124 3129 3132 3142 3145 3272 3419 3476", "structure_Å": "Ti1 0.00 0.00 4.52; C2 1.70 1.53 2.29; H3 0.98 0.72 2.57; H4 1.34 2.50 2.67; H5 2.70 1.30 2.69; C6 -2.10 0.23 3.47; H7 -2.37 -0.43 2.65; C8 -2.30 -0.03 4.86; H9 -2.76 -0.92 5.28; C10 -1.78 1.07 5.60; H11 -1.82 1.19 6.68; C12 -1.27 2.01 4.66; H13 -0.81 2.97 4.89; C14 -1.48 1.50 3.35; H15 -1.17 1.98 2.43; C16 0.95 -1.88 3.44; H17 1.12 -1.91 2.36; C18 -0.23 -2.32 4.09; H19 -1.12 -2.70 3.61; C20 -0.05 -2.14 5.50; H21 -0.77 -2.38 6.27; C22 1.25 -1.61 5.71; H23 1.69 -1.38 6.67; C24 1.86 -1.44 4.43; H25 2.85 -1.04 4.23; N26 1.51 1.44 5.41; H27 2.34 0.98 5.80; H28 1.15 2.07 6.13; H29 1.83 2.00 4.61; Ti(s) 1.68 1.52 0.05"}}, "notes": ["Whatever has over nine atoms other than H is in a wider cell than the rest. Each energy is taken against its own cell's clean slab.", "In RPBE the top lies below the reactants or the products, so the barrier is only the rise to the higher of those."], "run_times": ["a search for a fragment's poses with the learned potential PET-MAD (149 atoms): 1,292 s on 16 vCPUs (Intel Xeon).", "a search for a step's saddles with the learned potential PET-MAD (149 atoms): 3,410 s on 16 vCPUs (AMD EPYC).", "rev-vdW-DF2 search for a saddle and its ends in our DFT code, with the learned potential PET-MAD choosing the steps, 2 runs (149 atoms): 3,850 to 26,025 s each on 16 vCPUs (AMD EPYC, Intel Xeon).", "rev-vdW-DF2 relaxation of a slab in our DFT code (120 atoms): 53 s on 16 vCPUs (AMD EPYC).", "rev-vdW-DF2 single point on a slab in our DFT code, with a search for lower electronic states, 3 runs (120 to 149 atoms): 42 to 847 s each on 16 vCPUs (AMD EPYC, Intel Xeon).", "r²SCAN+rVV10 single point on a slab in our DFT code, with a search for lower electronic states, 2 runs (120 to 149 atoms): 413 to 588 s each on 16 vCPUs (AMD EPYC, Intel Xeon).", "optB88-vdW single point on a slab in our DFT code, with a search for lower electronic states, 2 runs (120 to 149 atoms): 58 to 364 s each on 16 vCPUs (AMD EPYC).", "RPBE single point on a slab in our DFT code, with a search for lower electronic states, 2 runs (120 to 149 atoms): 42 to 296 s each on 16 vCPUs (AMD EPYC).", "searches for saddles and their ends with a learned potential, and not DFT (149 atoms): 24 s on one shared H100.", "rev-vdW-DF2 force constants of an adsorbate by finite differences in our DFT code, 5 runs (149 atoms): 1,465 to 4,609 s each on 16 vCPUs (AMD EPYC, Intel Xeon)."]}